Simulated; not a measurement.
{"material": "amorphous SiO₂/largely crystalline HfO₂ with an oxide layer of 75% V and 25% Mg", "family": "dipole layers between amorphous silica and largely crystalline hafnia", "design": {"dopant": "Mg", "codopant": "V", "share": 75}, "added_cations_1e14_per_cm2": {"Mg": 1.81, "V": 5.44}, "method": "Learned potentials made this structure. NEP89 quenched the two films, and PET-MAD relaxed them, and then, with every mass set to 25 u, melted the middle of the stack at 5000 K, held it at 3200 K for 4.5 ps, cooled it to 1400 K in 9 ps and then to 100 K, and relaxed it. r²SCAN at 500 eV (PAW, Γ point, dipole correction) then relaxed it for up to 12 steps, towards 0.12 eV/Å. Atoms tagged 0 stayed where the potentials put them, and those tagged 2 moved as one body. The undoped stacks' and crystalline oxides' values were calculated beforehand in the DFT code, with the same PAW files. A threshold shift is the vacuum step of a blank, which is the same stack with a layer of HfO₂, less this stack's.", "check_against_measurements": "This method missed its check: for six elements, differences between mean shifts were 0.32 V off, where 0.25 was allowed and predicting no change gives 0.44. That supports a large change's direction, and not its size. The other quantities are unchecked. No measured shift was compared for V.", "limits": "There is no silicon channel, gate metal or fixed charge, and the layer was put at the interface by hand. The potentials have no explicit long-range electrostatics. PET-MAD's energies favour large dipoles more than r²SCAN's do, so it probably exaggerates differences between layers. The slab's free faces can set its gap. The melt's height is fixed by an assumed volume for each oxide, which the added thickness mostly repeats.", "note": "This is one small glass. Its step scatters from glass to glass by 0.6 to 1.2 V, depending on the layer, so only the mean of many is a prediction. A state's shares are as the DFT code divides it among the atoms, and another division would give other shares.", "zero_of_the_shifts": "The blank only adds HfO₂ to HfO₂, which should shift nothing, yet its vacuum step lies 0.26 ± 0.05 V from that of the stack with no layer, for an unknown cause. So the zero of these shifts is unsure by about that much, and those from the blank were mostly more negative than the measured ones. This layer's mean shift is negative from the blank and positive from the stack with no layer, so the calculation doesn't show which way it moves a threshold.", "threshold_shift_of_all_cells_V": {"mean": -0.154, "standard_error": 0.07, "cells": 122, "mean_from_the_stack_with_no_layer": 0.121}, "r2SCAN": {"vacuum_step_hafnia_less_silica_eV": -0.838, "slab_gap_eV": 1.966, "highest_filled_state_shares": {"Si": 0.0, "O": 0.95, "Hf": 0.05, "Mg": 0.0, "V": 0.0}, "lowest_empty_state_shares": {"Si": 0.0, "O": 0.26, "Hf": 0.02, "Mg": 0.0, "V": 0.73}, "threshold_shift_V": -0.69, "largest_force_left_eV_per_angstrom": 0.073, "dopants": {"Mg": {"effective_coordination_number": 4.06, "oxygen_bond_angstrom": 1.998, "share_of_its_oxygens_on_Si": 0.56, "share_of_its_oxygens_on_Hf": 0.56}, "V": {"effective_coordination_number": 3.73, "oxygen_bond_angstrom": 1.705, "share_of_its_oxygens_on_Si": 0.14, "share_of_its_oxygens_on_Hf": 0.64}}, "Si_O_Si_bridges": 43, "oxygens_on_one_Si": 10, "O_O_bonds": 0}, "structure_from_the_learned_potentials": {"cell_angstrom": [10.5, 10.5, 30.0], "elements": "Si O O O O O O O O O Si O Si O O Si Si Si O O O O Si O O O O O Si O O Si O O O Si Si O O O O O O O O Si O Si O O Si Si Si O Si Si Si Si O O Si O O Si O O O Si O O Si O O O Hf Hf Hf O O Hf Hf O O O O Hf O O O Hf O O Hf O O O Hf O O Hf Hf Hf O Hf O O O O Hf O Hf O O O Hf Hf O O O O Hf O Hf O Hf O O O O Hf O O O O O O O Hf O O O O Hf Hf O Mg O V V O O O V O O O Mg O O O V V O V O O O O O", "tags": "1011111110001011000010010010010011111100010010001011111110001100110001112112111111112222111212121212212112212222211121222121221212221121112112221111111111111111111111111", "positions_angstrom": [[6.514, 4.244, 11.654], [1.604, 3.578, 8.823], [9.096, 1.651, 9.636], [1.136, 0.168, 10.366], [7.51, 5.411, 12.181], [8.142, 9.785, 10.161], [7.496, 10.205, 12.819], [5.462, 4.853, 10.619], [5.632, 9.929, 10.895], [5.848, 6.997, 9.186], [1.526, 3.075, 7.29], [8.261, 9.441, 5.559], [8.037, 1.825, 15.41], [1.726, 1.472, 7.225], [9.594, 6.977, 12.179], [0.12, 7.721, 13.165], [8.939, 3.014, 6.205], [4.393, 4.19, 7.232], [9.164, 0.213, 7.682], [5.529, 4.785, 6.174], [1.666, 2.743, 11.154], [5.599, 0.946, 6.387], [9.341, 0.075, 6.064], [2.07, 0.74, 12.662], [7.541, 5.536, 7.743], [2.897, 3.779, 6.626], [6.219, 5.822, 20.914], [0.413, 10.182, 5.802], [8.28, 0.438, 9.002], [1.616, 7.424, 12.549], [4.138, 5.215, 8.465], [7.196, 8.347, 6.191], [9.881, 3.953, 10.326], [7.13, 7.935, 11.776], [3.668, 1.146, 10.456], [8.984, 2.69, 10.863], [1.67, 9.28, 9.637], [5.596, 3.659, 12.84], [1.435, 9.415, 8.042], [3.192, 10.084, 6.154], [8.231, 4.339, 5.502], [6.257, 4.256, 18.86], [5.116, 2.912, 7.928], [6.744, 0.899, 8.717], [8.387, 6.648, 9.914], [7.1, 5.345, 6.184], [7.702, 2.66, 7.229], [7.386, 6.855, 8.687], [3.177, 9.168, 10.232], [7.171, 6.848, 5.503], [0.987, 3.926, 10.275], [4.713, 5.971, 9.759], [2.175, 1.237, 11.09], [7.41, 3.115, 10.958], [4.363, 10.234, 9.982], [8.166, 6.723, 11.515], [7.11, 9.52, 11.416], [1.708, 10.411, 6.786], [7.702, 8.119, 7.72], [9.097, 1.572, 5.413], [5.485, 3.082, 14.321], [7.022, 2.948, 14.864], [4.488, 10.1, 8.383], [6.295, 1.896, 7.526], [1.103, 7.832, 10.069], [9.58, 2.097, 12.174], [5.653, 8.899, 6.209], [4.717, 10.113, 6.774], [10.487, 3.394, 6.716], [1.434, 5.335, 10.878], [1.973, 6.827, 11.043], [3.557, 6.678, 10.654], [4.71, 5.894, 24.587], [9.24, 0.471, 20.068], [2.965, 7.677, 20.489], [6.148, 9.397, 23.06], [9.063, 9.485, 18.355], [3.606, 9.629, 14.436], [3.415, 5.699, 20.574], [7.229, 0.656, 20.331], [10.375, 6.888, 19.657], [3.458, 5.542, 17.465], [3.572, 3.513, 19.326], [6.702, 2.455, 20.977], [2.268, 5.896, 24.535], [0.898, 2.396, 23.055], [9.96, 9.395, 24.586], [5.034, 0.646, 22.769], [0.975, 5.939, 21.056], [0.102, 0.961, 16.475], [6.459, 9.39, 20.939], [10.283, 7.646, 22.772], [0.618, 6.652, 16.346], [5.035, 7.645, 22.773], [1.793, 7.439, 19.028], [10.284, 4.146, 22.771], [8.3, 9.62, 14.578], [2.268, 2.396, 24.528], [2.634, 0.852, 19.285], [8.814, 4.144, 24.164], [6.151, 2.395, 23.065], [4.775, 5.493, 19.062], [9.96, 5.895, 24.586], [7.167, 7.562, 20.382], [2.286, 2.932, 14.083], [5.034, 4.144, 22.772], [2.31, 0.643, 22.573], [7.418, 0.105, 18.342], [0.899, 5.896, 23.06], [2.268, 9.399, 24.533], [3.562, 4.143, 24.161], [7.519, 2.398, 24.542], [7.562, 4.141, 22.579], [8.617, 5.945, 20.107], [1.962, 4.222, 20.424], [7.529, 4.21, 20.329], [7.562, 0.651, 22.58], [5.312, 1.03, 19.362], [7.561, 7.645, 22.579], [4.709, 9.395, 24.584], [3.562, 0.644, 24.158], [2.091, 5.407, 15.343], [6.148, 5.894, 23.062], [4.224, 6.997, 14.998], [3.563, 7.644, 24.162], [7.519, 9.399, 24.533], [8.948, 2.275, 16.667], [2.312, 4.147, 22.574], [9.98, 7.514, 17.745], [8.813, 7.645, 24.162], [9.962, 2.394, 24.584], [10.283, 0.645, 22.768], [1.014, 2.479, 20.894], [1.286, 9.29, 20.925], [4.709, 2.393, 24.587], [0.649, 4.859, 18.892], [5.817, 6.256, 17.074], [0.802, 0.554, 20.168], [7.519, 5.896, 24.535], [8.951, 3.409, 19.089], [4.818, 7.54, 19.56], [2.311, 7.645, 22.578], [0.899, 9.396, 23.058], [8.814, 0.645, 24.163], [7.282, 8.059, 15.452], [10.445, 0.662, 12.925], [4.592, 1.714, 14.317], [3.678, 5.476, 15.794], [2.805, 1.458, 14.193], [4.204, 1.621, 17.131], [5.015, 9.017, 16.795], [9.417, 9.759, 16.323], [3.934, 1.801, 18.772], [0.787, 2.55, 17.623], [9.084, 8.391, 20.101], [10.384, 7.115, 14.649], [5.821, 0.401, 17.214], [4.686, 4.166, 15.258], [10.104, 9.267, 13.37], [7.081, 0.5, 15.609], [3.641, 8.546, 15.609], [6.362, 7.783, 16.876], [1.727, 0.764, 15.383], [10.131, 3.776, 17.894], [9.993, 4.917, 16.624], [2.096, 8.169, 16.195], [0.373, 10.467, 18.224], [7.318, 8.019, 18.284], [9.29, 1.088, 14.574]]}, "structure_after_r2SCAN": {"cell_angstrom": [10.5, 10.5, 30.0], "elements": "Si O O O O O O O O O Si O Si O O Si Si Si O O O O Si O O O O O Si O O Si O O O Si Si O O O O O O O O Si O Si O O Si Si Si O Si Si Si Si O O Si O O Si O O O Si O O Si O O O Hf Hf Hf O O Hf Hf O O O O Hf O O O Hf O O Hf O O O Hf O O Hf Hf Hf O Hf O O O O Hf O Hf O O O Hf Hf O O O O Hf O Hf O Hf O O O O Hf O O O O O O O Hf O O O O Hf Hf O Mg O V V O O O V O O O Mg O O O V V O V O O O O O", "tags": "1011111110001011000010010010010011111100010010001011111110001100110001112112111111112222111212121212212112212222211121222121221212221121112112221111111111111111111111111", "positions_angstrom": [[6.576, 4.212, 11.682], [1.604, 3.578, 8.823], [9.11, 1.661, 9.607], [1.197, 0.107, 10.401], [7.595, 5.375, 12.155], [8.162, 9.804, 10.188], [7.634, 10.021, 12.915], [5.516, 4.81, 10.635], [5.68, 9.926, 10.951], [5.848, 6.997, 9.186], [1.526, 3.075, 7.29], [8.261, 9.441, 5.559], [8.321, 1.691, 15.476], [1.726, 1.472, 7.225], [9.636, 6.969, 12.188], [0.233, 7.62, 13.168], [8.939, 3.014, 6.205], [4.393, 4.19, 7.232], [9.164, 0.213, 7.682], [5.529, 4.785, 6.174], [1.707, 2.68, 11.155], [5.599, 0.946, 6.387], [9.341, 0.075, 6.064], [2.205, 0.686, 12.671], [7.541, 5.536, 7.743], [2.897, 3.779, 6.626], [6.829, 5.562, 21.064], [0.413, 10.182, 5.802], [8.28, 0.438, 9.002], [1.707, 7.347, 12.523], [4.138, 5.215, 8.465], [7.196, 8.347, 6.191], [9.921, 3.903, 10.43], [7.142, 7.875, 11.715], [3.727, 1.117, 10.449], [9.015, 2.62, 10.896], [1.729, 9.239, 9.627], [5.728, 3.661, 12.937], [1.435, 9.415, 8.042], [3.192, 10.084, 6.154], [8.231, 4.339, 5.502], [6.868, 4.002, 19.019], [5.116, 2.912, 7.928], [6.744, 0.899, 8.717], [8.427, 6.634, 9.886], [7.1, 5.345, 6.184], [7.702, 2.66, 7.229], [7.386, 6.855, 8.687], [3.239, 9.131, 10.224], [7.171, 6.848, 5.503], [1.02, 3.874, 10.297], [4.76, 5.927, 9.765], [2.246, 1.185, 11.098], [7.444, 3.05, 11.01], [4.429, 10.203, 9.993], [8.221, 6.699, 11.492], [7.165, 9.48, 11.465], [1.708, 10.411, 6.786], [7.702, 8.119, 7.72], [9.097, 1.572, 5.413], [5.729, 2.933, 14.362], [7.282, 2.74, 14.826], [4.488, 10.1, 8.383], [6.295, 1.896, 7.526], [1.182, 7.776, 10.04], [9.594, 1.944, 12.176], [5.653, 8.899, 6.209], [4.717, 10.113, 6.774], [10.487, 3.394, 6.716], [1.498, 5.282, 10.87], [2.042, 6.771, 11.02], [3.623, 6.636, 10.667], [5.327, 5.642, 24.738], [9.767, 0.23, 20.247], [3.621, 7.46, 20.661], [6.766, 9.145, 23.212], [9.586, 9.27, 18.445], [4.023, 9.364, 14.62], [3.998, 5.474, 20.74], [7.775, 0.407, 20.486], [10.993, 6.719, 19.814], [3.981, 5.276, 17.685], [4.16, 3.263, 19.523], [7.29, 2.217, 21.115], [2.885, 5.644, 24.687], [1.515, 2.144, 23.206], [10.578, 9.144, 24.738], [5.651, 0.395, 22.92], [1.514, 5.658, 21.204], [0.4, 0.845, 16.521], [7.053, 9.127, 21.096], [10.9, 7.394, 22.924], [0.908, 6.513, 16.318], [5.652, 7.393, 22.925], [2.425, 7.23, 19.238], [10.901, 3.895, 22.922], [8.542, 9.48, 14.674], [2.885, 2.144, 24.68], [3.107, 0.63, 19.328], [9.431, 3.892, 24.315], [6.768, 2.144, 23.216], [5.381, 5.227, 19.241], [10.578, 5.643, 24.738], [7.777, 7.315, 20.526], [2.523, 2.894, 14.091], [5.651, 3.892, 22.924], [2.927, 0.391, 22.724], [7.931, -0.122, 18.492], [1.516, 5.645, 23.212], [2.885, 9.147, 24.685], [4.179, 3.891, 24.312], [8.136, 2.146, 24.694], [8.179, 3.889, 22.731], [9.228, 5.723, 20.223], [2.541, 3.995, 20.589], [8.149, 3.969, 20.48], [8.179, 0.399, 22.731], [5.78, 0.72, 19.571], [8.178, 7.393, 22.73], [5.326, 9.143, 24.736], [4.179, 0.392, 24.31], [2.405, 5.218, 15.625], [6.765, 5.642, 23.214], [4.592, 6.758, 15.25], [4.18, 7.392, 24.313], [8.136, 9.147, 24.685], [9.252, 2.149, 16.71], [2.929, 3.895, 22.726], [10.568, 7.374, 17.902], [9.43, 7.393, 24.314], [10.579, 2.142, 24.735], [10.9, 0.393, 22.92], [1.594, 2.236, 21.029], [1.836, 9.083, 21.056], [5.326, 2.141, 24.738], [1.27, 4.657, 18.991], [6.321, 6.009, 17.247], [1.306, 0.336, 20.283], [8.136, 5.645, 24.687], [9.57, 3.155, 19.242], [5.45, 7.279, 19.702], [2.928, 7.393, 22.73], [1.516, 9.144, 23.21], [9.431, 0.393, 24.314], [7.636, 7.889, 15.597], [10.561, 0.558, 12.906], [4.808, 1.581, 14.291], [4.027, 5.245, 16.018], [3.017, 1.406, 14.17], [4.782, 1.444, 17.308], [5.423, 8.772, 17.027], [9.778, 9.583, 16.386], [4.46, 1.561, 18.938], [1.226, 2.45, 17.522], [9.656, 8.184, 20.216], [10.593, 6.964, 14.64], [6.303, 0.147, 17.426], [4.995, 3.93, 15.435], [10.287, 9.171, 13.422], [7.397, 0.349, 15.743], [4.024, 8.334, 15.829], [6.798, 7.559, 17.068], [2.03, 0.67, 15.391], [10.668, 3.676, 18.028], [10.319, 4.836, 16.81], [2.435, 7.973, 16.317], [0.788, 10.398, 18.282], [7.857, 7.786, 18.402], [9.552, 0.937, 14.623]]}, "run_times": ["melt and quench of 2 cells with the learned potential PET-MAD, 64 runs (169 atoms): 4,422 to 5,879 s each on 4 vCPUs (AMD EPYC).", "r²SCAN relaxation, 128 runs (169 atoms): 109 to 1,428 s each on 16 vCPUs (AMD EPYC, Intel Xeon).", "HSE06 single point, 4 runs (169 atoms): 686 to 1,022 s each on 16 vCPUs (AMD EPYC)."]}